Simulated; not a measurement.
{"formula": "HgCl", "space_group": "I4/mmm", "property": "the electronic and static permittivities, Born charges and optical vibrations at Γ", "method": {"name": "the dielectric response, starting from the crystal as relaxed in HSEsol", "program": "our DFT code", "run_in": "HSEsol", "as_run": ["Our DFT code calculated the response to a field and the vibrations at Γ by perturbation theory in HSEsol, for the relaxed crystal."], "by_quantity": ["birefringence: HSEsol, of the electrons alone, at long wavelengths; in size", "refractive index: HSEsol, of the electrons alone, at long wavelengths"], "in_general": "Perturbation theory gives the electronic permittivity and, except in most magnets, the Born charges. Where it can't take the ground state's functional, another stands in. Harmonic vibrations give the ions' part. Against measurements, r²SCAN's electronic permittivity was typically 5% off (HSE06's 2%), at worst 31% high or 66% low, and the top frequency 3%. Across 120 crystals, r²SCAN's static permittivity was typically 4% off below 20, and 21% above. Our DFT code gives the electrons' response and force constants. A repeat uses VASP. Our own scripts take slopes where runs give only forces or Berry phases, impose symmetry and sum rules, find the modes, and apply Gonze and Lee's formulas."}, "notes": ["Our DFT code calculated the response to a field and the vibrations at Γ by perturbation theory in HSEsol, for the relaxed crystal."], "values": {"electronic_permittivity": 4.46, "static_permittivity": 14.9, "refractive_index": 2.113, "birefringence": 0.532, "lowest_optical_vibration_at_Γ_in_cm⁻¹": 37, "highest_vibration_at_Γ_without_the_longitudinal_shift_in_cm⁻¹": 283, "highest_vibration_at_Γ_with_the_longitudinal_shift_in_cm⁻¹": 297}, "structure": {"cell": {"a": 4.477, "c": 10.945}, "sites": [["Hg", "4e", 0, 0, 0.1164], ["Cl", "4e", 0, 0, 0.3362]], "relaxed_in": "HSEsol", "starting_structure": "a measured one from the Crystallography Open Database"}, "notes_on_the_results": {"notes": ["Electronic permittivity ε∞, with the ions held: 3.69 in the plane of a and b and 6.02 along c, with a mean of 4.46. Well below the gap and above the vibrations, the mean gives a refractive index of 2.113, and the birefringence is 0.532, with the higher index for a field along c.", "Born charges in e, as means over directions: Hg +1.61 (principal values +1.26, +1.26 and +2.30), Cl −1.61 (principal values −2.30, −1.26 and −1.26).", "Static permittivity, with the ions free and the cell held: 18.0 in the plane of a and b and 8.57 along c, with a mean of 14.9. Of the 10.4 that the ions add to the mean, 9.57 comes from the vibration at 57 cm⁻¹ (kinetic energy 85% Cl and 15% Hg) and 0.85 from that at 248 cm⁻¹ (85% Cl and 15% Hg). The polar vibrations' mean frequency, weighted by what each adds and taken over inverse squares, is 60 cm⁻¹.", "Optical vibrations at Γ, without the longitudinal shift, in cm⁻¹: 37 (×2), 57* (×2), 132 (×2), 164, 248*, 283. Those marked * are infrared-active. The lowest one's kinetic energy is 97% Hg, and the highest one's 72% Cl and 28% Hg. With the field that a long polar wave brings, the highest frequency in any direction is 297 cm⁻¹, and that vibration's kinetic energy is 85% Cl and 15% Hg."]}, "run_times": {"this_calculation": ["Our DFT code, HSEsol DFPT Γ-point phonons with their ground state (4 atoms, 75 k-points): 64 s on 16 vCPUs (Intel Xeon).", "Our DFT code, HSEsol single point (4 atoms, 32 k-points): 7 s on 16 vCPUs (Intel Xeon).", "Our DFT code, HSEsol DFPT permittivity and Born charges with their ground state (4 atoms, 32 k-points): 81 s on 16 vCPUs (AMD EPYC).", "Our DFT code, HSEsol DFPT permittivity and Born charges with their ground state (4 atoms, 147 k-points, 256-point k-mesh for the field's response in a reduced basis, 3×3×3 k-mesh for the exact exchange in that response): 16 min on 32 vCPUs (AMD EPYC).", "Together these used 9.2 vCPU-hours."]}}